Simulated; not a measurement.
{"formula": "ZnGa4As4S", "space_group": "R3m", "property": "point defect", "of": {"defect": "Zn vacancy"}, "method": {"name": "DD-RSH-CAM supercell at one k-point, with the atoms held where r²SCAN left them after a search in PBEsol, and corrected for its size", "program": "VASP 6.6.1, with our DFT code for the band gap and the permittivities, and pydefect 0.10.1 for the correction"}, "notes": ["Charges from +4 to −2 were calculated, in a supercell of 70 atoms whose images lie 10.5 Å apart. There, at one mean-value k-point, away from Γ, VASP relaxed 22 defect structures with PBEsol, and then, with r²SCAN, the best at each charge that the defect held. A relaxation stops, often at its first step in the second functional, once it is predicted to gain under 4 meV more in the first or 8 meV in the second, and that gain is counted. One that runs out of steps may have up to 50 meV left. The size correction (after Kumagai and Oba) uses a static permittivity of 12.3 to 12.8 by axis.", "At a charge of 0 or above, the vacancy's holes can bond the anions around it in many ways. So further starting structures brought those anions together, or moved one towards the empty site. The most promising new structures, if any, were also relaxed in r²SCAN, and count where it finds them clearly lower. A still lower one isn't ruled out."], "caution": "Some of these results are doubtful; see the notes after them.", "structure": {"cell": {"a": 3.977, "c": 48.6}, "sites": [["Zn", "3a", 0, 0, 0], ["Ga", "3a", 0, 0, 0.1994], ["Ga", "3a", 0, 0, 0.3978], ["Ga", "3a", 0, 0, 0.6003], ["Ga", "3a", 0, 0, 0.7985], ["As", "3a", 0, 0, 0.1486], ["As", "3a", 0, 0, 0.5496], ["As", "3a", 0, 0, 0.7477], ["As", "3a", 0, 0, 0.9505], ["S", "3a", 0, 0, 0.3501]], "relaxed_in": "r²SCAN", "starting_structure": "a calculated one, made by putting other elements into a structure from the Materials Project or the Crystallography Open Database and relaxing it with the learned potential PET-OMat"}, "values": {"host_band_gap_eV": 1.61, "stable_charges": [0, -1, -2], "further_charges_may_be_stable": true, "transition_levels": [{"charges": "0/-1", "above_valence_band_eV": null, "below_conduction_band_eV": null}, {"charges": "-1/-2", "above_valence_band_eV": null, "below_conduction_band_eV": null}]}, "ground_state": {"method": "r²SCAN", "program": "our DFT code", "energy_above_hull_meV_per_atom": 22, "magnetic_order": "none"}, "notes_on_the_results": {"notes": ["VASP then ran DD-RSH-CAM on three of the defect's structures and on the perfect cell, with the atoms held. Those are the states that were stable in r²SCAN or might become so, and the hybrid hasn't tested any other charge. The valence-band top is the perfect cell's highest level, moved by r²SCAN's step from its k-point to the true top, and the gap of 1.6 eV is DD-RSH-CAM's by our DFT code. DD-RSH-CAM's share of exact exchange falls from 100% at short range to 10% at long range, which is the inverse of the crystal's electronic permittivity, and is half way between at 0.4 Å.", "A carrier is widely spread in the hybrid. In so small a cell its exchange with itself and the size correction then make its level too deep, so that isn't settled. In our tests such acceptors came out 0.15 to 0.35 eV deeper than measured.", "As the Fermi level rises through the gap, the defect's charge goes from 0 to −1, then −2. (0/−1) isn't settled: at a charge of 0, a further hole may well be held like the one before it, but this method can't show by how much. (−1/−2) isn't settled, and came out 0.38 eV above the valence-band top and 1.24 eV below the conduction-band bottom. It isn't known whether the defect can turn positive.", "Counting from the valence-band top, the study from r²SCAN's energies, in HSE06's gap of 1.4 eV, has (0/−1) shallow, about 0.037 eV from the valence-band top by a hydrogen-like model; (−1/−2) shallow, about 0.15 eV from the valence-band top by a hydrogen-like model.", "At a charge of −2, its nearest As (at first 2.41 Å away) moves about 0.25 Å inwards, and its 3 nearest S (at first 2.44 Å away) move about 0.1 Å outwards. At a charge of −1, with one unpaired electron and 68% of the atoms' spin on seven As, its nearest As (at first 2.41 Å away) moves about 0.25 Å inwards, and its 3 nearest S (at first 2.44 Å away) move about 0.1 Å outwards.", "At a charge of −1 a carrier has a wide orbital, which in so small a cell gains up to 0.16 eV too much by exchange with itself, so it may be bound that much less.", "These further numbers aren't settled. By DD-RSH-CAM's own states, at 0, −1 and −2, (0/−1) lies 0.00 eV inside the valence band. The energy of so spread a hole depends on the cell. At its one k-point, the perfect crystal's highest filled level lies 0.22 eV below the valence-band top, and the hole gains up to 0.16 eV by exchange with itself.", "The remaining notes are on the crystal's structure and ground state.", "At its size, the gap in r²SCAN is typically 20 to 40% too narrow, by our tests, and can be under half the real one."], "on_the_method": {"known_error": "This sort of defect wasn't checked systematically, but donors' levels deeper than 0.1 eV were 0.4 eV from measured ones on average, and anion vacancies' 0.2 eV."}}, "run_times": {"this_property": ["Our DFT code, r²SCAN DFPT permittivity and Born charges with their ground state (10 atoms, 121 k-points, 484-point k-mesh for the density and further k-points of its own for the field's response): 2.3 min on 16 vCPUs (AMD EPYC).", "Our DFT code, RPA@r²SCAN dielectric matrix at one q-point with its ground state (10 atoms, 4 k-points, 926 empty bands, 150 eV screening cutoff): 12 s on 16 vCPUs (AMD EPYC).", "Our DFT code, DD-RSH-CAM single point (10 atoms, 100 k-points): 69 s on 16 vCPUs (Intel Xeon 6975P-C).", "Our DFT code, DD-RSH-CAM's screened stand-in single point with band energies (10 atoms, 100 k-points, bands at 2 k-points): 2.4 min on 16 vCPUs (AMD EPYC).", "Our DFT code, r²SCAN single point (10 atoms, 49 k-points): 7 s on 4 vCPUs (Intel Xeon 6975P-C).", "Our DFT code, HSE06 single point with band energies (10 atoms, 100 k-points, bands at 2 k-points): 1.9 min on 16 vCPUs (AMD EPYC).", "Our DFT code, r²SCAN single point with band energies (10 atoms, 100 k-points, bands at 4 k-points): 11 s on 4 vCPUs (AMD EPYC).", "Our DFT code, r²SCAN DFPT Γ-point phonons, permittivity and Born charges with their ground state (10 atoms, 121 k-points, 484-point k-mesh for the density and further k-points of its own for the field's response): 3.0 min on 16 vCPUs (AMD EPYC).", "pydefect, finite-size charge corrections, 26 runs: 2 to 3 s each on 4 vCPUs, summing to 64 s.", "Its runs, timed or not, include those on the perfect crystal, and the semilocal search for the defect's structures."]}}